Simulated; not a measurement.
{"formula": "CdCl2·H2O", "space_group": "Cmcm", "property": "Bader charges", "method": {"name": "r²SCAN+rVV10, with Bader's analysis of the density", "program": "our DFT code", "known_error": "In our tests on over 100 crystals, our DFT code's and VASP's mean charges of an element differed by 0.01 e in the median, and by about 0.3 e at most, in perchlorates, where our DFT code's match a calculation with all the electrons."}, "notes": ["A Bader charge is not an oxidation state: in a salt it's usually smaller, and in an alloy it also counts how the atoms share the space.", "Our own script averages the atoms' charges, and gives any maximum of the density on a bond between two like atoms of a non-metal or metalloid to those atoms.", "The remaining notes are on the crystal's structure and ground state.", "The gap in r²SCAN+rVV10 is typically 20 to 30% too narrow, by our tests."], "caution": "The crystal's structure or ground state is in some doubt; see the notes after the results.", "structure": {"cell": {"a": 10.335, "b": 5.696, "c": 6.558}, "sites": [["Cd", "4a", 0, 0, 0], ["O", "4c", 0, 0.3226, 0.25], ["H", "8g", 0.075, 0.4275, 0.25], ["Cl", "8g", 0.1628, 0.8113, 0.25]], "relaxed_in": "r²SCAN+rVV10", "starting_structure": "a calculated one from the Alexandria database"}, "values": {"mean_charges_e": {"Cd": 1.25, "O": -1.23, "H": 0.63, "Cl": -0.64}, "mean_basin_volumes_Å3": {"Cd": 15.8, "O": 17.3, "H": 2.2, "Cl": 29.5}}, "ground_state": {"method": "r²SCAN+rVV10", "program": "our DFT code", "energy_above_hull_meV_per_atom": 43, "magnetic_order": "none"}, "notes_on_the_results": {"notes": ["The remaining notes are on the crystal's structure and ground state.", "The crystal's relaxation moved far from the starting structure."]}, "run_times": {"this_property": ["Our DFT code, r²SCAN+rVV10 single point with Bader charges (12 atoms, 240 k-points): 22 s on 4 vCPUs (Intel Xeon)."]}}